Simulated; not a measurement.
{"formula": "SrLaAuIn", "space_group": "F-43m", "property": "optical response and colour of a metal", "method": {"name": "r²SCAN", "program": "dft", "known_error": "In our tests on 21 metals, its reflectance near 633 nm missed the measured one by 4 percentage points in the median, but by 19 to 28 in copper, TiN and AuAl₂, and in an earlier test by 38 in VN."}, "notes": ["The spectrum is that of independent particles, without local fields or spin–orbit coupling. The free electrons' damping isn't calculated, but taken as 0.1 eV. The transitions between bands are smeared by 0.1 eV, and their lifetimes, which would smooth peaks and dips, are left out.", "A reflectance is a flat surface's at normal incidence, and the colour is that of its mirror reflection in daylight. They and ε are means over polarisations. The film is free-standing and has that mean ε, and the sunlight is AM1.5G. The sphere is far smaller than the wavelength, and a value for a range is a mean over photon energy.", "r²SCAN puts the filled d bands of Au too high, so any transitions from them begin too low, in a true metal by some tenths of an eV. r²SCAN misplaces the f levels of La, so the transitions from or to them are unreliable.", "The lowest plasmon is taken as the first energy at which ε₁ rises through zero with an ε₂ under 2, or under 5 if that zero is sharp. The strongest peak of energy loss can lie far higher. Over 8 eV ε₁ often grazes zero, so the plasmon can be many eV wide, and another zero could have counted. Its energy hasn't been tested against measurement."], "values": {"unscreened_plasma_energy_of_free_electrons_eV": 4.38, "lowest_plasmon_eV": 10.87, "interband_onset_eV": null, "reflectance_percent": {"450 nm": 51, "550 nm": 65, "633 nm": 59, "650 nm": 59}, "permittivity_at_633_nm": {"ε1": -5.8, "ε2": 19}, "interband_ε2": {"0.5 eV": 17, "0.75 eV": 42, "1 eV": 27, "1.25 eV": 17, "1.5 eV": 20, "2 eV": 18, "3 eV": 5.4, "5 eV": 5.5}, "plasmonic_quality_−ε1/ε2_at_633_nm": 0.31, "colour_CIELAB": {"L*": 84, "a*": -8, "b*": 11, "C*": 14}, "sunlight_absorbed_by_an_opaque_piece_percent": 41, "daylight_through_a_10_nm_film_percent": 31, "absorption_of_a_small_sphere_in_water_um2_per_um3": {"400 to 700 nm": 30, "700 to 1350 nm": 6.5}, "mean_interband_ε2_from_800_to_2500_nm": 26}, "structure": {"cell": {"a": 7.794}, "sites": [["Sr", "4a", 0, 0, 0], ["La", "4b", 0.5, 0.5, 0.5], ["Au", "4c", 0.25, 0.25, 0.25], ["In", "4d", 0.75, 0.75, 0.75]], "relaxed_in": "r²SCAN", "starting_structure": "a calculated one from the Alexandria database"}, "ground_state": {"method": "r²SCAN", "program": "dft", "energy_above_hull_meV_per_atom": 93, "magnetic_order": "none"}, "notes_on_the_results": {"notes": ["The mean ε₁ first rises through zero at 1.40 eV, but with an ε₂ of 17 that is too damped to count as a plasmon. The lowest zero that is sharp, or has little loss, is the plasmon at 10.87 eV.", "Up to 8 eV, the mean ε₂ of the transitions between bands has local peaks of 42 at 0.8 eV, 24 at 1.6 eV, 7.9 at 3.8 eV and 7.3 at 5.3 eV. It is already over 1 at 0.3 eV, the lowest energy that is looked at, so no onset is given. A clear window, in which it stays under 1 just above the plasmon, is looked for only where the plasmon lies under 5 eV.", "Between 0.5 and 5 eV, a small sphere of it in water absorbs with its most prominent peak at 4.55 eV, where its cross-section for each volume is 75 μm² per μm³ and ε is −0.63 + 4.7i. The sphere's plasmon needs ε₁ near −3.5 and a small ε₂."]}, "run_times": {"this_property": ["r²SCAN single point with independent-particle optics (4 atoms, 8×8×8 k-mesh, 77 bands, k·p interpolation between the k-points): 20 s on 4 vCPUs (AMD EPYC)."]}}